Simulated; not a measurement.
{"formula": "MnSn2O2Br2", "space_group": "C2/m", "property": "magnetic ordering temperature, exchange couplings and magnons", "method": {"name": "r²SCAN+U+rVV10 (U = 1.7 eV on Mn) fit to collinear orders' energies, with a classical Monte Carlo", "program": "The DFT code and UppASD 6.0.2", "known_error": "On oxides and fluorides with a U it was mostly too low, and came within a quarter of the measured ordering temperature for 7 of 9 in our first test but only 1 of 11 in a second, where it gave 0.1 to 2 times the measured one, and it was far too high for a ferromagnetic iodide."}, "notes": ["These values belong to the calculated collinear order, which may well not be the real one, and another order would have others.", "The couplings are from the energies of collinear orders, with the relaxed crystal held. 14 runs were made, in cells of up to 28 atoms. The k-meshes have 16 to 36 points.", "The Curie–Weiss temperature is much rougher than an ordering temperature, and can have the wrong sign where couplings compete.", "A coupling's neighbours are the number of such pairs that an atom of its first site has, on average.", "With the same couplings, quantum spins S would have mean-field and Curie–Weiss temperatures (S + 1)/S times as large as these classical ones.", "With a U the couplings and magnons may still be too strong. Classical spins order too low, which can hide that in the temperature.", "The values leave out spin–orbit coupling.", "The remaining notes are on the crystal's structure and ground state.", "In our tests on oxides, the gap in r²SCAN with a U missed measured ones by 0.5 eV on average, and was about as often too wide as too narrow.", "r²SCAN+U+rVV10 can choose the wrong magnetic order, or give one to a crystal that really has none."], "caution": "Some of these results are doubtful; see the notes after them.", "structure": {"cell": {"a": 12.128, "b": 3.682, "c": 8.159, "beta": 124.89}, "sites": [["Mn", "2a", 0, 0, 0], ["Sn", "4i", 0.1841, 0, 0.7822], ["O", "4i", 0.1932, 0, 0.0565], ["Br", "4i", 0.4194, 0, 0.71]], "relaxed_in": "r²SCAN+U+rVV10 (U = 1.7 eV on Mn)", "starting_structure": "a calculated one from the Alexandria database"}, "values": {"neel_temperature_K": null, "mean_field_temperature_K": null, "curie_weiss_temperature_K": -29, "model_keeps_the_order": null, "magnon_bandwidth_meV": null, "mean_spins_with_what_they_induce_μB": {"Mn": 5.0}, "chief_couplings": [{"pair": "Mn–Mn", "distance_Å": 3.68, "neighbours": 2, "spins": "opposed", "J_meV": -2.69}, {"pair": "Mn–Mn", "distance_Å": 6.34, "neighbours": 4, "spins": "half opposed", "J_meV": -0.18}, {"pair": "Mn–Mn", "distance_Å": 7.08, "neighbours": 4, "spins": "half opposed", "J_meV": -0.17}, {"pair": "Mn–Mn", "distance_Å": 7.36, "neighbours": 2, "spins": "parallel", "J_meV": -0.4}]}, "ground_state": {"method": "r²SCAN+U+rVV10", "program": "dft", "energy_above_hull_meV_per_atom": 7, "magnetic_order": "antiferromagnetic"}, "notes_on_the_results": {"notes": ["They are fitted to E = −Σ J e·e over pairs of unit vectors, so a positive J favours parallel spins. There are 4 couplings, out to 7.4 Å, which take in those of longer bonds. The fit misses the energies by 0.26 meV per spin, where those energies span 6.3 meV per spin. So large a misfit could hide weak couplings that matter, so the results are rough.", "All of one atom's couplings add up to: Mn +4.57 meV. In such a sum each counts as positive where it favours this order. In the model, parallel spins lie 6.1 meV per spin above this order, with the structure held.", "Cooled in UppASD, the model ends in a spiral or canted state, 0.06 meV per spin below this order. That gain is 2.4% of the cooled state's energy. In that state the Mn–Mn pairs at 6.34 Å that are parallel in this order have a mean cosine of −0.14, and the Mn–Mn pairs at 7.08 Å that are parallel in this order have a mean cosine of −0.22. The gain is under twice what the fit misses its own energies by, so it doesn't show which state is really lower.", "In a classical Monte Carlo (UppASD) the cooled state orders at 2.3 K, against 18 K in mean field. Since that state isn't the collinear order that was calculated, neither of its temperatures is given as a value."]}, "run_times": {"this_property": ["r²SCAN+U+rVV10 single point, 8 runs (spin-polarised): from 10 s (14 atoms, 36 k-points) to 27 s (28 atoms, 3×3×3 k-mesh) on 16 vCPUs (Intel Xeon), summing to 2.3 min.", "r²SCAN+U+rVV10 single point, 6 runs (14 atoms, spin-polarised): from 19 s to 27 s (both of those: 36 k-points) on 4 vCPUs (Intel Xeon), summing to 2.2 min.", "UppASD, classical Heisenberg Monte Carlo temperature scan with the model's ground state (2 spins and 12 couplings per cell, supercells of some thousands of spins): 18 s on 16 vCPUs (Intel Xeon).", "Together these used 51 vCPU-minutes."]}}